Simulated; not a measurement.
{"formula": "Rh4CuZn5", "space_group": "P4/mmm", "property": "Bader charges", "method": {"name": "r²SCAN, with Bader's analysis of the density", "program": "our DFT code", "known_error": "In our tests on over 100 crystals, our DFT code's and VASP's mean charges of an element differed by 0.01 e in the median, and by about 0.3 e at most, in perchlorates, where our DFT code's match a calculation with all the electrons."}, "notes": ["Sites are numbered by element in the order of the structure's list, and are given only where an element's atoms differ by 0.05 e or more.", "A Bader charge is not an oxidation state: in a salt it's usually smaller, and in an alloy it also counts how the atoms share the space.", "Our own script averages the atoms' charges, and gives any maximum of the density on a bond between two like atoms of a non-metal or metalloid to those atoms.", "Electrons between the atoms, as in an electride, count as an atom's unless the density has a maximum there."], "values": {"mean_charges_e": {"Rh": -0.5, "Cu": -0.08, "Zn": 0.41}, "charges_of_unlike_sites_e": {"Rh1": -0.52, "Rh2": -0.47, "Zn1": 0.47, "Zn2": 0.34, "Zn3": 0.46}, "mean_basin_volumes_Å3": {"Rh": 16.2, "Cu": 12.6, "Zn": 10.8}}, "structure": {"cell": {"a": 3.005, "c": 14.554}, "sites": [["Rh", "2g", 0, 0, 0.1938], ["Rh", "2g", 0, 0, 0.3987], ["Cu", "1a", 0, 0, 0], ["Zn", "1d", 0.5, 0.5, 0.5], ["Zn", "2h", 0.5, 0.5, 0.0973], ["Zn", "2h", 0.5, 0.5, 0.2976]], "relaxed_in": "r²SCAN", "starting_structure": "a calculated one from the Alexandria database"}, "ground_state": {"method": "r²SCAN", "program": "our DFT code", "energy_above_hull_meV_per_atom": 29, "magnetic_order": "none"}, "run_times": {"this_property": ["Our DFT code, r²SCAN single point with Bader charges (10 atoms, 676 k-points): 29 s on 4 vCPUs (AMD EPYC)."]}}